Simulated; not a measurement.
{"step": "SiCl2F2* → SiClF2* + Cl*", "face": "MnP-type RhSi(011)", "about": "Part of a network of reactions for the thermal atomic layer deposition of RhSi on itself. The slab was cut from the crystal at rev-vdW-DF2's lattice (a = 5.570, b = 3.107, c = 6.393 Å), and is 7.0 Å thick, with its lowest 50% of atoms held and Si outermost. In rev-vdW-DF2 it had the lowest surface energy of 38 endings of 9 low-index faces that aren't polar, each in its smallest cell, at chemical potentials midway between those of the film's equilibria with its two neighbouring solids. In rev-vdW-DF2's tests of this slab with Cl, CO and an adatom, a finer k-mesh than the energies' moved an energy of adsorption by up to 0.02 eV (1.2%), and more held layers by 0.05 eV (3.8%), where the percentages are of those energies' mean size. The film is taken to be this form of the crystal, though it may grow in another, or be amorphous.", "method": "Plane-wave PAW DFT in our DFT code. rev-vdW-DF2 made the structures and vibrations, from starts that learned potentials proposed, and r²SCAN+rVV10, optB88-vdW and RPBE are single points on those structures. optB88-vdW is close kin to rev-vdW-DF2, so their agreement shows little, and RPBE has no dispersion, so it binds large fragments too weakly. A star marks what is adsorbed. Each fragment is alone in its cell on a clean face, where a film that grows is crowded and rough. Energies are electronic, with no zero-point energy unless they say so. The slab is Rh48Si48, with its lowest 48 atoms held, in a cell of 1.58 nm² by 25 Å, with a dipole correction. Its k-mesh is 2×2 shifted for structures and 2×2 shifted for energies, which are extrapolated from a Gaussian smearing of 0.2 eV. Each energy had a search for lower electronic states. rev-vdW-DF2's also tested for a magnet, and the other methods have spin only where it found one. Wavenumbers are with the slab held still, so by the reduced mass the stretch of a bond to one of its atoms is too low, by up to about half where that atom is much the lighter. Reactants and products are each at their lowest found, and apart, from runs that aren't among those timed here. For a metal complex that any cycle doses, a whole silane, H2, O2, O3 and N2O, that is only among the forms in which it lands from the gas. Free molecules and solids were relaxed in rev-vdW-DF2 too, in cells and meshes of their own, and each method has one cutoff for them and the slab. Atoms count as bonded within 1.22 times the sum of their covalent radii plus 0.1 Å, and hollows of different stacking aren't told apart.", "search": "The learned potential PET-MAD began 18 scans and 40 guesses with the bonds half made, and refined the lowest, which it also tried at 24 other places. Another learned potential climbed from 32 copies of the lowest tops. DFT tried 3 of the lowest paths, and a lower one may exist. Moves between sites and conformers are taken to be faster than the step. One calculator jumped between all these structures, which is the likely cause of any warning on its trajectory's energy.", "known_errors": ["Against 15 barriers of small molecules on Ru, Rh, Ir and NiAl, derived from measurements (three are those of functionals that match molecular beams, one of them RPBE), the mean absolute error was 0.41 eV (46% of the mean size) in rev-vdW-DF2, 0.50 (55%) in r²SCAN+rVV10, 0.35 (39%) in optB88-vdW and 0.16 (18%) in RPBE. On average rev-vdW-DF2 put the 7 from the gas 0.56 eV (77%) too low, the 5 splittings on the surface 0.29 eV (31%) too low and the 3 recombinations 0.28 eV (22%) too high. In rev-vdW-DF2, 29 differences between them of over 0.2 eV (0.87 on average) were 58% off, and 86% had the right sign. So rev-vdW-DF2 missed our pass mark (0.2 eV and 25%, with differences under 50% off and 85% right in sign). RPBE met it. Trends between faces are barely tested. No measured case had a halogen, a precursor or a large ligand, or was on Mo or a silicide.", "A random 162 steps were searched again on PET-MAD alone, about three times as hard and from another seed. In rev-vdW-DF2 its top was over 0.1 eV lower (about 14% of a typical barrier) in 24, and that much higher in 11. Only 10 of the lower ones were converged saddles that lead to the products, and those were at most 0.5 eV lower.", "As a test of the program alone, VASP made r²SCAN+rVV10 single points on the same structures for 1099 steps of smaller fragments without spin. Its barriers differed from our DFT code's by a mean 0.004 eV (0.6% of their mean size), and by at most 0.03."], "outcome": "The top is a saddle that was converged on DFT's forces, with a negative curvature along its mode. DFT relaxations from its two sides gave the structures before and after it. Those could stop at 0.05 eV/Å, so either may be a shelf and no true minimum.", "top_above_the_reactants_eV": {"rev-vdW-DF2": 0.74, "r²SCAN+rVV10": 0.82, "optB88-vdW": 0.81, "RPBE": 1.02, "range": "0.28 eV, 33% of their mean size (0.08 eV without RPBE)"}, "top_above_the_free_molecule_eV": {"rev-vdW-DF2": 0.36, "r²SCAN+rVV10": 0.37, "optB88-vdW": 0.33, "RPBE": 1.25, "range": "0.92 eV, 159% of their mean size (0.04 eV without RPBE)", "signs": "agree"}, "reaction_energy_eV": {"rev-vdW-DF2": -1.33, "r²SCAN+rVV10": -1.4, "optB88-vdW": -1.26, "RPBE": -1.04, "range": "0.36 eV, 29% of their mean size (0.14 eV without RPBE)", "signs": "agree"}, "rates": {"about": "By transition-state theory, at kT/h over the highest in free energy of the top and the two sides, with no tunnelling, diffusion or count of equivalent paths. Where two fragments meet, a constant is per site, and is to be multiplied by both coverages. The adsorbate's atoms vibrate harmonically on a rigid slab, with imaginary modes and those under 50 cm⁻¹ raised to that, which understates the entropy of what is loosely bound.", "°C": [200, 300, 400], "forward": {"rev-vdW-DF2_zero_point_change_to_the_top_eV": -0.03, "rev-vdW-DF2_prefactor_over_the_top_at_300_°C_per_s": "1.9e+12", "log10_rate_constant_per_s": {"rev-vdW-DF2": [4.7, 6.1, 7.0], "r²SCAN+rVV10": [3.9, 5.4, 6.4], "optB88-vdW": [3.9, 5.4, 6.4], "RPBE": [1.7, 3.6, 4.9], "range": [3.0, 2.5, 2.1], "range_without_RPBE": [0.8, 0.7, 0.6]}}, "backward": {"rev-vdW-DF2_zero_point_change_to_the_top_eV": 0.0, "rev-vdW-DF2_prefactor_over_the_top_at_300_°C_per_s": "6.2e+12", "log10_rate_constant_per_s": {"rev-vdW-DF2": [-9.2, -5.4, -2.7], "r²SCAN+rVV10": [-10.9, -6.7, -3.8], "optB88-vdW": [-9.2, -5.4, -2.7], "RPBE": [-9.1, -5.2, -2.6], "range": [1.8, 1.5, 1.2], "range_without_RPBE": [1.7, 1.3, 1.1]}}, "from_the_gas": {"about": "Of an ideal gas that is trapped at every collision, and then either leaves or takes this step, on 15 sites a nm².", "collisions_per_site_and_s_at_10_Pa": [6900.0, 6300.0, 5800.0], "log10_chance_per_collision": {"rev-vdW-DF2": [-7.9, -7.1, -6.4], "r²SCAN+rVV10": [-8.0, -7.1, -6.5], "optB88-vdW": [-7.6, -6.8, -6.2], "RPBE": [-17.4, -14.9, -13.1], "range": [9.8, 8.1, 6.9], "range_without_RPBE": [0.4, 0.3, 0.3]}}}, "in_rev-vdW-DF2": {"apart": {"SiCl2F2*": "no bond to the slab", "Cl*": "Cl to 1 Si", "SiClF2*": "Si to 2 Rh; Cl to 1 Si"}, "along_the_path": {"before": {"eV_against_the_top_on_the_structures_mesh": -0.67, "parting_Si2–Cl4_Å": 2.02, "bonded": "no bond to the slab"}, "top": {"eV_against_the_top_on_the_structures_mesh": 0.0, "parting_Si2–Cl4_Å": 2.15, "bonded": "Si to 1 Rh; Cl to 1 Si (×2)"}, "after": {"eV_against_the_top_on_the_structures_mesh": -1.69, "parting_Si2–Cl4_Å": 3.56, "bonded": "Si to 1 Rh and 1 Si; Cl to 1 Si (×2)"}}, "at_the_top": {"bonds_to_the_slab_Å": {"Si2–Rh(s)": [2.99], "Cl4–Si(s)": [2.53], "Cl5–Si(s)": [2.67]}, "own_bonds_Å": {"F1–Si2": 1.6, "Si2–F3": 1.61, "Si2–Cl4": 2.15, "Si2–Cl5": 2.11}, "bader_charge_e": -0.27, "bader_charges_e": {"F1": -0.87, "Si2": 2.81, "F3": -0.84, "Cl4": -0.69, "Cl5": -0.69}, "work_function_eV": {"clean": 4.84, "with_it": 4.97}, "d_band_centre_of_the_bonded_atoms_when_clean_eV": -2.07, "largest_move_of_a_slab_atom_Å": 0.07, "wavenumbers_cm-1": "132i 28 40 45 48 89 132 149 210 288 304 396 483 807 848", "structure_Å": "F1 0.00 0.00 2.02; Si2 1.53 -0.05 2.49; F3 1.28 0.18 4.06; Cl4 3.02 1.49 2.44; Cl5 2.38 -1.98 2.67; Rh(s) 1.59 -0.06 -0.50; Si(s) 3.62 1.13 0.01; Si(s) 2.33 -2.25 0.02"}}, "notes": ["SiCl2F2* is taken as it lands from the gas, with no full bond from its Si to the slab. A form with one may be much lower, and may be the one in which it lands on another face.", "In RPBE the reactant lies above the free molecule at this structure, so that method's rates here mean little."], "run_times": ["a search for a fragment's poses with the learned potential PET-MAD (101 atoms): 439 s on 16 vCPUs (AMD EPYC).", "a search for a step's saddles with the learned potential PET-MAD (101 atoms): 2,535 s on 16 vCPUs (Intel Xeon).", "rev-vdW-DF2 search for a saddle and its ends in our DFT code, with the learned potential PET-MAD choosing the steps, 2 runs (101 atoms): 1,463 to 3,209 s each on 16 vCPUs (AMD EPYC, Intel Xeon).", "rev-vdW-DF2 relaxation of a slab in our DFT code (96 atoms): 34 s on 16 vCPUs (AMD EPYC).", "rev-vdW-DF2 single point on a slab in our DFT code, with a search for lower electronic states, 3 runs (96 to 101 atoms): 30 to 403 s each on 16 vCPUs (AMD EPYC, Intel Xeon).", "r²SCAN+rVV10 single point on a slab in our DFT code, with a search for lower electronic states, 2 runs (96 to 101 atoms): 138 to 163 s each on 16 vCPUs (AMD EPYC).", "optB88-vdW single point on a slab in our DFT code, with a search for lower electronic states, 2 runs (96 to 101 atoms): 26 to 36 s each on 16 vCPUs (AMD EPYC).", "RPBE single point on a slab in our DFT code, with a search for lower electronic states, 2 runs (96 to 101 atoms): 19 to 28 s each on 16 vCPUs (AMD EPYC).", "searches for saddles and their ends with a learned potential, and not DFT (101 atoms): 26 s on one shared H100.", "rev-vdW-DF2 force constants of an adsorbate by finite differences in our DFT code (101 atoms): 1,909 s on 16 vCPUs (Intel Xeon)."]}